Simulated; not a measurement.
{"material": "CuAl with Zn on 5 of 10 Al sites", "family": "alloyed compounds of solder joints and wire bonds", "design": {"compound": "CuAl", "pad_additive": "none", "pad_percent": 40, "solder_additive": "Zn", "solder_percent": 50}, "formula": "Cu2AlZn", "started_from": "a measured structure of the plain compound (El-Boragy et al., Journal of the Less-Common Metals 29, 133, 1972; Crystallography Open Database 9017528)", "space_group_of_that_start": "C2/m", "method": "r²SCAN, at 0 K, with the cell and atoms relaxed and without spin–orbit coupling", "check_against_measurements": {"summary": "For plain compounds the change of volume passed its check against diffraction, where differences between two missed by 1.6 percentage points (root mean square, 106 crystals), or 2.1 for those of Fe and Co (19). So did an additive's effect on it in alloys without Fe or Co, missing by 0.8 in 10 series. The heat was compared with calorimetry on 52 crystals, and on 11 additions, whose effects it missed by 3.7 kJ for each mole of atoms, against a bar of 2.5, and the energy above rivals is unchecked.", "properties": {"change of volume": {"bar": "missed, with an error in an additive's effect of 1.01 percentage points in alloys with Fe or Co, the only ones that missed, against a bar of 1 and 1.7 for predicting no change", "least_change_taken_as_resolved": "2.2 percentage points"}, "heat of reaction": {"bar": "missed, with an error in a change of 11 kJ for each mole of atoms, against a bar of 8 and 27 for predicting no change", "least_change_taken_as_resolved": "11.1 kJ/mol of atoms"}}}, "warnings": "The compound is in the lowest of the ordered structures that were tried, which isn't always the one that is known, and it may form only when hot or under pressure. Most measured compounds of Cu, Ni, Fe and Co give out more heat than is calculated, so a positive heat needn't mean that one doesn't form. The rivals are the elements and a list of binary compounds, calculated in the same way, with no solid solutions or ternary compounds. Phonons aren't tested.", "volume_change_on_forming_from_the_solid_elements_percent": 1.29, "heat_of_formation_kJ_per_mole_of_atoms": -16.6, "energy_above_its_rivals_kJ_per_mole_of_atoms": 1.73, "rivals_lowest_mixture_by_shares_of_the_atoms": {"Cu5Zn8": 0.406, "Cu9Al4": 0.244, "CuAl": 0.35}, "largest_move_of_an_atom_on_relaxing_angstrom": 0.15, "largest_strain_of_the_cells_shape_percent": 2.1, "passes_the_test_of_stability": true, "test_of_stability": "On relaxing, no atom moves by over 0.6 Å and the cell's shape strains by at most 12%. The crystal also lies at most 5 kJ for each mole of atoms above its rivals, or, if the compound without additives already lies above its own rivals, at most 5 kJ more than that.", "volume_cubic_angstrom_per_atom": 13.478, "density_g_per_cm3": 6.759, "structure_before_relaxing": {"cell_angstrom": [[6.2818, 0.0, 0.0], [2.5858, 5.7257, 0.0], [2.607, 1.6828, 7.4752]], "symbols": ["Cu", "Cu", "Cu", "Cu", "Cu", "Zn", "Al", "Zn", "Al", "Al", "Cu", "Cu", "Cu", "Cu", "Cu", "Zn", "Zn", "Zn", "Al", "Al"], "fractional_positions": [[0.0, 0.0, 0.0], [0.228, 0.554, 0.0545], [0.772, 0.446, 0.4455], [0.76, 0.728, 0.128], [0.24, 0.272, 0.372], [0.5, 0.5, 0.25], [0.543, 0.147, 0.0775], [0.457, 0.853, 0.4225], [0.013, 0.223, 0.191], [0.987, 0.777, 0.309], [0.0, -0.0, 0.5], [0.228, 0.554, 0.5545], [0.772, 0.446, 0.9455], [0.76, 0.728, 0.628], [0.24, 0.272, 0.872], [0.5, 0.5, 0.75], [0.543, 0.147, 0.5775], [0.457, 0.853, 0.9225], [0.013, 0.223, 0.691], [0.987, 0.777, 0.809]]}, "structure_after_relaxing": {"cell_angstrom": [[6.2707, 0.1018, -0.0005], [2.6738, 5.7381, -0.014], [2.629, 1.6982, 7.5444]], "symbols": ["Cu", "Cu", "Cu", "Cu", "Cu", "Zn", "Al", "Zn", "Al", "Al", "Cu", "Cu", "Cu", "Cu", "Cu", "Zn", "Zn", "Zn", "Al", "Al"], "fractional_positions": [[-0.00209, 0.001, 6e-05], [0.2388, 0.55464, 0.05149], [0.76294, 0.4471, 0.44794], [0.77989, 0.70888, 0.1272], [0.22271, 0.29045, 0.36854], [0.49753, 0.50476, 0.25098], [0.53494, 0.1432, 0.08067], [0.46497, 0.85625, 0.42143], [0.00116, 0.23823, 0.19042], [0.99237, 0.76193, 0.31222], [-0.00029, -0.00048, 0.50037], [0.23951, 0.55034, 0.55275], [0.75861, 0.44582, 0.94842], [0.782, 0.70542, 0.62862], [0.22078, 0.29238, 0.87496], [0.49976, 0.50182, 0.74809], [0.53683, 0.14082, 0.58067], [0.46501, 0.85887, 0.91702], [0.01202, 0.23579, 0.68786], [0.99256, 0.76279, 0.8103]]}, "additives_sites": "One ordered arrangement, the lowest that the learned potential PET-MAD found on relaxing candidates. It also gave the starting volume.", "unused_percentage": "Where the design's additive is \"none\", nothing is added, and the percentage beside it has no effect.", "run_times": ["search of arrangements with the learned potential PET-MAD (20 atoms): 53 s on 16 vCPUs (AMD EPYC).", "r²SCAN relaxation of the cell, 2 runs (20 atoms): 280 to 848 s each on 16 vCPUs (AMD EPYC).", "r²SCAN bands in the DFT code (20 atoms): 119 s on 16 vCPUs (AMD EPYC)."]}